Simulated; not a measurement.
{"material": "amorphous B₃₃Si₃₁Ca₂₇Al₉ oxide", "nominal_atomic_percent": {"Al": 3.57, "B": 13.1, "Ca": 10.71, "O": 60.32, "Si": 12.3}, "how_its_cells_were_made": "The learned potential PET-MAD-S 1.6 cooled 6 melts of about 98 atoms (starting temperature 3700 to 4200 K) at 100 to 120 K/ps, with its pressure corrected to DFT's, to 45% of their starting temperature, and then to 300 K in a few ps. VASP, in r²SCAN+rVV10 without spin, then relaxed each glass's atoms and volume at 0 K. Springs kept the hot anions from pairing. So fast a quench leaves more disorder than a real glass has, and the composition may really crystallise or unmix.", "caution": "Some of these results are doubtful; see the notes after them.", "cell": "Number 4 of 6. One cell's values scatter about the glass's.", "atoms_in_the_cell": {"Al": 4, "B": 14, "Ca": 11, "O": 62, "Si": 12}, "structure": {"method": "A learned potential's quench, last relaxed in r²SCAN+rVV10 by our DFT code.", "cubic_cell_side_angstrom": 11.118, "positions_angstrom": {"Al": [[0.29, 4.13, 6.56], [2.64, 8.31, 3.14], [7.13, 2.75, 6.46], [4.94, 3.56, 4.07]], "B": [[7.53, 9.47, 0.89], [4.94, 6.56, 3.98], [5.14, 10.96, 5.66], [1.24, 2.44, 8.9], [1.4, 6.35, 8.08], [9.71, 6.15, 5.91], [5.19, 8.45, 8.4], [1.87, 5.98, 2.0], [5.73, 6.11, 1.61], [3.43, 11.05, 2.09], [9.96, 2.9, 8.48], [8.09, 4.44, 8.73], [9.72, 2.21, 1.59], [5.4, 6.72, 6.45]], "Ca": [[2.07, 2.77, 1.25], [5.64, 4.07, 10.58], [6.84, 7.13, 10.5], [4.27, 9.7, 10.62], [2.44, 6.2, 5.25], [7.52, 8.53, 5.77], [10.79, 4.47, 3.49], [11.04, 4.75, 10.8], [5.62, 9.32, 2.99], [2.87, 6.79, 10.68], [4.73, 0.99, 8.35]], "O": [[5.76, 7.79, 7.25], [5.88, 6.79, 5.17], [9.93, 4.77, 5.99], [6.97, 1.25, 7.44], [6.26, 2.83, 3.23], [5.7, 9.95, 5.17], [5.65, 6.9, 2.72], [4.84, 3.45, 8.46], [5.14, 9.79, 8.43], [1.0, 3.41, 5.12], [8.09, 2.35, 5.09], [7.79, 0.3, 9.78], [7.45, 5.2, 9.63], [1.29, 5.42, 7.08], [4.45, 5.22, 3.99], [4.55, 0.75, 10.5], [7.93, 10.76, 1.11], [9.3, 1.79, 0.3], [9.38, 1.72, 8.34], [2.28, 7.3, 1.75], [5.6, 3.48, 5.85], [1.45, 8.45, 4.43], [4.32, 2.92, 0.9], [7.6, 3.94, 7.6], [3.38, 2.72, 3.94], [1.24, 2.89, 10.11], [4.61, 0.88, 6.11], [6.96, 5.44, 1.36], [2.42, 0.66, 1.71], [9.46, 4.03, 9.04], [0.01, 9.17, 8.26], [6.62, 1.88, 0.44], [2.09, 1.13, 5.66], [3.41, 9.72, 2.48], [1.11, 6.13, 9.36], [10.86, 2.86, 1.79], [8.47, 8.46, 1.12], [8.79, 6.87, 6.5], [4.88, 7.67, 9.48], [6.28, 9.1, 0.57], [2.27, 8.94, 9.85], [10.33, 8.59, 3.12], [8.4, 4.31, 3.36], [10.25, 9.23, 5.69], [4.93, 6.07, 0.53], [7.77, 9.2, 3.59], [3.12, 3.53, 6.44], [10.71, 6.72, 5.03], [8.77, 1.91, 2.57], [4.55, 5.71, 6.9], [4.82, 0.37, 1.95], [8.8, 10.37, 7.54], [0.18, 2.99, 7.96], [9.65, 5.36, 1.3], [2.01, 1.47, 8.28], [3.89, 7.56, 4.13], [0.01, 0.27, 6.9], [1.96, 7.55, 7.59], [2.28, 10.17, 7.42], [8.47, 6.78, 3.15], [1.8, 5.15, 0.91], [1.55, 5.6, 3.26]], "Si": [[8.78, 8.32, 2.74], [2.45, 2.65, 5.22], [7.92, 0.94, 0.16], [4.56, 4.06, 7.02], [10.34, 9.99, 7.11], [8.37, 5.47, 2.21], [8.2, 0.61, 8.26], [7.83, 2.78, 3.57], [1.66, 8.96, 8.39], [5.0, 1.49, 0.73], [10.99, 8.27, 4.57], [1.61, 0.47, 7.03]]}}, "density": {"method": "The volume that VASP's r²SCAN+rVV10 gave after the learned potential's quench.", "known_error": "It was 4% from the measured density (root mean square) in 45 oxide glasses and dense films.", "g_per_cm3": 2.45}, "thermal_conductivity": {"method": "Calculated by the harmonic theory of Allen and Feldman, in r²SCAN+rVV10 without spin, by our plane-wave PAW DFT code. That relaxed the cell's atoms again at its volume, to 0.003 eV/Å, and found its force constants by perturbation theory, at 500 eV and Γ. They were interpolated to 4×4×4 wavevectors, with the long-ranged forces of the Born charges. A mode's diffusivity sums its couplings to the others by the heat flux, and we gave that sum's delta function a Gaussian's standard deviation of 1.4 meV, which is four spacings of the lower half of the modes. The modes have Bose–Einstein statistics, and the structure is frozen at every temperature. Anharmonicity, the long free paths of sound waves, any electrons' heat and a film's interfaces are left out.", "known_error": "It usually reads low, and it failed its check on films. For about 55 bulk oxide glasses at room temperature, it gave a median 0.8 of the measured value, and 0.65 to 1.1 for eight in ten. About a quarter of those were measured as diffusivities, which we multiplied by our own heat capacities. For 19 oxide and nitride films the median was 0.8 too, but that range was 0.5 to 1.6, and it predicted the changes between one laboratory's films no better than assuming none. In–Zn and In–Ga–Zn oxides read 0.45 to 0.75, and no oxide of Hf or Zr could be checked. Other temperatures are nearly unchecked, and the cold values can be much lower still, as Si₃N₄'s was at 100 K.", "at_300_k_w_per_m_k": 0.717, "along_x_y_and_z_at_300_k_w_per_m_k": [0.714, 0.761, 0.677], "by_temperature_w_per_m_k": {"100 K": 0.402, "150 K": 0.534, "200 K": 0.618, "250 K": 0.675, "300 K": 0.717, "400 K": 0.774, "500 K": 0.81, "600 K": 0.833}}, "dielectric_response": {"method": "Perturbation theory in r²SCAN+rVV10 by our DFT code, on a shifted 2×2×2 mesh, with the ions' part from the harmonic modes at Γ. One soft mode can dominate that part in a cell.", "known_error": "These weren't themselves checked against measurements. In 356 oxide cells both constants were a median 2% above those of a method in VASP, whose static constant erred by about 25% against measured oxides. That one was 1.6 to 1.8 times too high for five of nine films with much La or Zr, and only 0.4 to 0.6 of the four highest measured constants, those of Nb₂O₅, SrTa₂O₆, LaLuO₃ and a bismuth borate.", "electronic_dielectric_constant": 2.44, "static_dielectric_constant": 6.52, "mean_born_charges_e": {"Al": 2.69, "B": 2.09, "Ca": 2.36, "O": -1.67, "Si": 3.14}}, "notes_on_the_results": {"caution": ["In this cell, as last relaxed in r²SCAN+rVV10 by our DFT code, boron has only two neighbours within 2 Å at 1 of 14 sites. The learned potential's fast quench often leaves such atoms, which a real glass needn't have. In r²SCAN+rVV10, cells with them typically have a harmonic mode at 1,800 to 2,100 cm⁻¹, which cells without them lack."]}, "run_times": ["r²SCAN+rVV10 relaxation, perturbation theory with a field and Allen–Feldman sums in our DFT code (103 atoms): 430 s on 16 vCPUs (AMD EPYC)."]}